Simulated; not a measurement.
{"formula": "Co3Ga3Ge", "space_group": "R-3m", "property": "electric field gradients and quadrupole couplings", "method": {"name": "r²SCAN", "program": "dft", "known_error": "In our tests on 74 crystals, none a known magnet or with a U, 83 quadrupole couplings lay typically 10% from the measured ones, but small ones can be far off, and in four salts with nearly degenerate d orbitals Fe's Mössbauer splittings were mostly 1.6 to 3 times too large."}, "notes": ["The gradients are for atoms at rest. Vzz is the tensor's principal value of largest size. A coupling is the size of eQVzz/h, for the isotope's tabulated quadrupole moment Q (Stone, IAEA, INDC(NDS)-0833, 2021).", "The gradients are those of the magnetic state, whose order, uneven filling of the orbitals or slight distortion can give a site a gradient or an asymmetry that the structure's symmetry forbids. Where it makes a site's atoms differ, the largest is given. An NQR line leaves out the hyperfine field of that order, which would split it.", "The remaining notes are on the crystal's structure and ground state.", "r²SCAN puts the magnetic metals Cr, Fe and Co too low in energy beside many of their compounds, so one that has been made can seem unstable, most of all where that element is among its competing phases.", "r²SCAN can give a metal moments that are too large, or that the real one lacks, and can choose the wrong order."], "caution": "Some of these results are doubtful; see the notes after them.", "structure": {"cell": {"a": 7.966, "c": 4.949}, "sites": [["Co", "9d", 0.5, 0, 0.5], ["Ga", "9e", 0.5, 0, 0], ["Ge", "3a", 0, 0, 0]], "relaxed_in": "r²SCAN", "starting_structure": "a calculated one from the Alexandria database"}, "values": {"sites": {"Co": {"Vzz_1e21_V_per_m2": -2.16, "asymmetry": 0.63, "isotope": "59Co", "quadrupole_coupling_size_MHz": 21.9, "highest_NQR_line_MHz": 4.5}, "Ga": {"Vzz_1e21_V_per_m2": 9.24, "asymmetry": 0.35, "Vzz_axis": "at 68° to its shortest bond (to Co)", "isotope": "69Ga", "quadrupole_coupling_size_MHz": 38.2, "highest_NQR_line_MHz": 19.5}, "Ge": {"Vzz_1e21_V_per_m2": 9.73, "asymmetry": 0.0, "isotope": "73Ge", "quadrupole_coupling_size_MHz": 46.1, "highest_NQR_line_MHz": 7.68}}}, "ground_state": {"method": "r²SCAN", "program": "dft", "energy_above_hull_meV_per_atom": 73, "magnetic_order": "ferromagnetic"}, "notes_on_the_results": {"notes": ["By Löwdin's projections, Ga's p orbital along the axis of Vzz holds 0.66 electrons, and the two across it 0.83 each on average. These counts move charge from anions to cations, so they compare only between sites with like neighbours, and to about 0.03 electron. In our tests an imbalance of under 0.2 electron followed the gradient poorly.", "At Co and Ge, a coarser mesh of k-points may change the gradient by up to a quarter, or by 0.04 × 10²¹ V/m² where it is small."]}, "run_times": {"this_property": ["r²SCAN single point with electric field gradients, 2 runs (7 atoms, spin-polarised): 36 s (13×13×13 k-mesh) and 81 s (17×17×17 k-mesh) on 16 vCPUs (AMD EPYC).", "r²SCAN single point (7 atoms, 10×10×10 k-mesh, spin-polarised): 78 s on 4 vCPUs (AMD EPYC).", "Together these used 36 vCPU-minutes."]}}